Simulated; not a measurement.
{"formula": "Sc3RhO6", "space_group": "R-3", "property": "relaxed structure and formation energy", "method": {"name": "r²SCAN", "program": "dft", "known_error": "On oxides and halides in our tests, it missed measured formation enthalpies by 0.07 eV per atom and volumes by 1% on average. Its competing phases and elements may have used any of our builds. Put on one zero, their energies agreed within 0.13 meV per atom in nine of ten, but about one magnetic run in fifty ended in another state."}, "notes": ["A learned potential took the relaxation's first steps, and DFT finished it. No distortion of lower symmetry was looked for, except any that an order of spins or orbitals brings, so the crystal may be unstable against one.", "The hull is built from a list of measured and predicted phases of these elements, in the same method. Most of those were relaxed by a learned potential and then loosely by DFT, which in a few left the potential's cell as it was.", "In our tests the cohesive energies of 22 transition metals missed by 0.4 eV per atom on average, and a compound carries its elements' errors in proportion.", "A label such as Rh1 counts that element's sites, in the structure's order.", "The formation energy is relative to hcp Sc (ferromagnetic in r²SCAN, unlike the real metal; the moments lower that metal by about 40 meV per Sc atom), fcc Rh and O₂ molecules.", "Our list of phases has no other structure of this formula, so none was compared.", "In our tests on compounds of Rh, Ir, Pd, Pt or Au with oxygen or a halogen, the gap in r²SCAN was typically 30 to 50% narrower than HSE06's, which may itself be too wide."], "values": {"formation_energy_eV_per_atom": -3.112, "energy_above_hull_meV_per_atom": 5, "cohesive_energy_eV_per_atom": 6.57, "band_gap_eV": 2.28, "gap_is_direct": true, "least_direct_gap_eV": 2.28, "density_g_per_cm3": 4.77, "volume_Å3_per_atom": 11.62, "magnetic_order": "none", "dimensions_of_bonding": 3, "is_polar": false, "nearest_neighbours_Å": {"Rh–O": 2.03, "Sc–O": 2.06}, "neighbours": {"Sc": "6 O at 2.06 to 2.19 Å", "Rh1": "6 O at 2.03 Å [RhO₆ octahedron, angles 82 to 98°]", "Rh2": "6 O at 2.07 Å [RhO₆ octahedron, angles 82 to 98°]", "O1": "3 Sc (1 at 2.06, 1 at 2.15 and 1 at 2.19 Å) and 1 Rh at 2.07 Å", "O2": "1 Rh at 2.03 Å and 3 Sc (1 at 2.09, 1 at 2.11 and 1 at 2.12 Å)"}, "shortest_distances_of_other_pairs_Å": {"Sc–Rh": 3.04, "Sc–Sc": 3.26}, "lowest_mixture_of_other_formulas": [{"formula": "Sc2O3", "space_group": "Ia-3", "share_of_atoms": 0.75, "formation_energy_eV_per_atom": -3.857, "structure_is_from": "the Materials Project"}, {"formula": "Rh2O3", "space_group": "Pbcn", "share_of_atoms": 0.25, "formation_energy_eV_per_atom": -0.894, "structure_is_from": "the Materials Project"}], "energy_above_that_mixture_meV_per_atom": 5}, "structure": {"cell": {"a": 8.832, "c": 10.318}, "sites": [["Sc", "18f", 0.0429, 0.2665, 0.2051], ["Rh", "3a", 0, 0, 0], ["Rh", "3b", 0, 0, 0.5], ["O", "18f", 0.0226, 0.2135, 0.4009], ["O", "18f", 0.0278, 0.1871, 0.8724]], "relaxed_in": "r²SCAN", "before_relaxation": {"source": "a calculated one from the Alexandria database", "space_group": "R-3", "cell": {"a": 8.916, "c": 10.415}, "sites": [["Sc", "18f", 0.0431, 0.2664, 0.2052], ["Rh", "3a", 0, 0, 0], ["Rh", "3b", 0, 0, 0.5], ["O", "18f", 0.0228, 0.2149, 0.4012], ["O", "18f", 0.0279, 0.187, 0.8714]]}}, "notes_on_the_results": {"notes": ["Through its 6 O, Sc shares edges with 4 Sc and 2 Rh, and corners with 4 Sc (Sc–O–Sc 125 to 128°) and 2 Rh. Through its 6 O, each Rh shares edges with 6 Sc, and corners with 6 Sc.", "The relaxed crystal is itself among the listed phases, one from Alexandria.", "No moments survive from a start with parallel spins.", "The band gap is direct, at the zone-boundary point k = (0.5, 0.5, 0). Here k is in the reciprocal axes of the conventional cell."]}, "run_times": {"relaxation_and_ground_state": ["The learned potential PET-MAD, first guess at the structure, which DFT may not use (20 atoms): 19 s on 4 vCPUs (AMD EPYC).", "r²SCAN single point (20 atoms, 54 k-points, spin-polarised): 13 s on 4 vCPUs (AMD EPYC).", "r²SCAN single point (20 atoms, 196 k-points): 8 s on 16 vCPUs (AMD EPYC).", "r²SCAN relaxation (20 atoms, 54 k-points, 5 steps): 6 s on 16 vCPUs (AMD EPYC).", "r²SCAN single point with band energies, 2 runs (20 atoms, 54 k-points): 8 s (bands at 64 k-points) and 8 s (bands at 38 k-points) on 16 vCPUs (AMD EPYC).", "r²SCAN single point with band energies (20 atoms, 54 k-points, bands at 30 k-points): 13 s on 4 vCPUs (AMD EPYC).", "Together these used 11 vCPU-minutes."]}}